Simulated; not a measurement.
{"series": "on α-cristobalite SiO₂(101) with 4.9 single silanols per nm²: first AlMe₂(OiPr) monomer binds at O–H and loses Me as CH₄; and in this step the radical H takes a hydrogen from the grafted group's L", "what_changes": "which ligand L reacts", "about": "These values are gathered from the members' own records, and the series may have further members that aren't given here. A pair of members is compared in the methods that have both. The methods disagree on it if two put it in opposite orders, each by more than any stated margin, and it's otherwise too close to tell if one is within that margin. Signs are counted likewise. A percentage is null where the mean size is within the margin. Agreement between methods doesn't show that they're right.", "quantities": [{"quantity": "the barrier from the lowest earlier minimum on the surface to the saddle, in eV", "methods_and_checks": ["Plane-wave PAW DFT on slabs in the DFT code, with no zero-point terms. A learned potential proposed the structures, r²SCAN+rVV10 converged them, and any other method is a single point on those. This sort of step hasn't been checked against measurements. Where 17 of our saddles' energies from the gas were set against experiments, mostly for small molecules on silicon and metals, r²SCAN+rVV10 was off by 0.38 eV on average (70% of their mean size), and too low in 16. On the same structures the error was 0.30 eV (55%) in rev-vdW-DF2, 0.28 eV (51%) in RPBE. RPBE has no dispersion term, so can put a state that dispersion binds, as it does a large adsorbed molecule, far too high. The methods' agreement is therefore also counted without it."], "members": [{"member": "Me", "note": "Its radical was aimed by rule, with no wider search.", "r²SCAN+rVV10": 0.17, "HSE06-D3(BJ)": 0.27, "rev-vdW-DF2": 0.11, "RPBE": 0.15}, {"member": "OiPr", "note": "Its radical was aimed by rule, with no wider search.", "r²SCAN+rVV10": 0.0, "HSE06-D3(BJ)": 0.01, "rev-vdW-DF2": -0.02, "RPBE": -0.02, "ωB97M-V": 0.04}]}, {"quantity": "the largest rise on the whole way from the reactants to the products, any desorption included, in eV", "methods_and_checks": ["Plane-wave PAW DFT on slabs in the DFT code, with no zero-point terms. A learned potential proposed the structures, r²SCAN+rVV10 converged them, and any other method is a single point on those. This sort of step hasn't been checked against measurements. Where 17 of our saddles' energies from the gas were set against experiments, mostly for small molecules on silicon and metals, r²SCAN+rVV10 was off by 0.38 eV on average (70% of their mean size), and too low in 16. On the same structures the error was 0.30 eV (55%) in rev-vdW-DF2, 0.28 eV (51%) in RPBE. RPBE has no dispersion term, so can put a state that dispersion binds, as it does a large adsorbed molecule, far too high. The methods' agreement is therefore also counted without it."], "members": [{"member": "Me", "note": "Its radical was aimed by rule, with no wider search.", "r²SCAN+rVV10": 0.17, "HSE06-D3(BJ)": 0.27, "rev-vdW-DF2": 0.11, "RPBE": 0.23, "ωB97M-V": 0.39}, {"member": "OiPr", "note": "Its radical was aimed by rule, with no wider search.", "r²SCAN+rVV10": 0.07, "HSE06-D3(BJ)": 0.08, "rev-vdW-DF2": 0.07, "RPBE": 0.1, "ωB97M-V": 0.21}], "agreement": {"margin": 0.03, "all methods but RPBE": {"on_each_member's_sign": {"agree": 2, "disagree": 0}, "on_each_pair's_order": {"agree": 1, "disagree": 0}}, "all methods": {"on_each_member's_sign": {"agree": 2, "disagree": 0}, "on_each_pair's_order": {"agree": 1, "disagree": 0}}, "HSE06-D3(BJ) against r²SCAN+rVV10": {"on_each_member's_sign": {"agree": 2, "disagree": 0}, "on_each_pair's_order": {"agree": 1, "disagree": 0}, "mean_difference": 0.055, "mean_absolute_difference_as_percent_of_the_mean_size": 45.8, "mean_absolute_difference_in_changes_between_members_as_percent_of_their_mean_size": 90.0}, "rev-vdW-DF2 against r²SCAN+rVV10": {"on_each_member's_sign": {"agree": 2, "disagree": 0}, "on_each_pair's_order": {"agree": 1, "disagree": 0}, "mean_difference": -0.03, "mean_absolute_difference_as_percent_of_the_mean_size": 25.0, "mean_absolute_difference_in_changes_between_members_as_percent_of_their_mean_size": 60.0}, "ωB97M-V against r²SCAN+rVV10": {"on_each_member's_sign": {"agree": 2, "disagree": 0}, "on_each_pair's_order": {"agree": 1, "disagree": 0}, "mean_difference": 0.18, "mean_absolute_difference_as_percent_of_the_mean_size": 150.0, "mean_absolute_difference_in_changes_between_members_as_percent_of_their_mean_size": 80.0}, "RPBE against r²SCAN+rVV10": {"on_each_member's_sign": {"agree": 2, "disagree": 0}, "on_each_pair's_order": {"agree": 1, "disagree": 0}, "mean_difference": 0.045, "mean_absolute_difference_as_percent_of_the_mean_size": 37.5, "mean_absolute_difference_in_changes_between_members_as_percent_of_their_mean_size": 30.0}}}, {"quantity": "the saddle's energy from the gas, in eV", "methods_and_checks": ["Plane-wave PAW DFT on slabs in the DFT code, with no zero-point terms. A learned potential proposed the structures, r²SCAN+rVV10 converged them, and any other method is a single point on those. This sort of step hasn't been checked against measurements. Where 17 of our saddles' energies from the gas were set against experiments, mostly for small molecules on silicon and metals, r²SCAN+rVV10 was off by 0.38 eV on average (70% of their mean size), and too low in 16. On the same structures the error was 0.30 eV (55%) in rev-vdW-DF2, 0.28 eV (51%) in RPBE. RPBE has no dispersion term, so can put a state that dispersion binds, as it does a large adsorbed molecule, far too high. The methods' agreement is therefore also counted without it."], "members": [{"member": "Me", "note": "Its radical was aimed by rule, with no wider search.", "r²SCAN+rVV10": 0.07, "HSE06-D3(BJ)": 0.24, "rev-vdW-DF2": 0.02, "RPBE": 0.23, "ωB97M-V": 0.39}, {"member": "OiPr", "note": "Its radical was aimed by rule, with no wider search.", "r²SCAN+rVV10": -0.08, "HSE06-D3(BJ)": 0.08, "rev-vdW-DF2": -0.13, "RPBE": 0.08, "ωB97M-V": 0.21}], "agreement": {"margin": 0.03, "all methods but RPBE": {"on_each_member's_sign": {"agree": 0, "disagree": 1, "too_close_to_tell": 1}, "on_each_pair's_order": {"agree": 1, "disagree": 0}}, "all methods": {"on_each_member's_sign": {"agree": 0, "disagree": 1, "too_close_to_tell": 1}, "on_each_pair's_order": {"agree": 1, "disagree": 0}}, "HSE06-D3(BJ) against r²SCAN+rVV10": {"on_each_member's_sign": {"agree": 1, "disagree": 1}, "on_each_pair's_order": {"agree": 1, "disagree": 0}, "mean_difference": 0.165, "mean_absolute_difference_as_percent_of_the_mean_size": 220.0, "mean_absolute_difference_in_changes_between_members_as_percent_of_their_mean_size": 6.7}, "rev-vdW-DF2 against r²SCAN+rVV10": {"on_each_member's_sign": {"agree": 1, "disagree": 0, "too_close_to_tell": 1}, "on_each_pair's_order": {"agree": 1, "disagree": 0}, "mean_difference": -0.05, "mean_absolute_difference_as_percent_of_the_mean_size": 66.7, "mean_absolute_difference_in_changes_between_members_as_percent_of_their_mean_size": 0.0}, "ωB97M-V against r²SCAN+rVV10": {"on_each_member's_sign": {"agree": 1, "disagree": 1}, "on_each_pair's_order": {"agree": 1, "disagree": 0}, "mean_difference": 0.305, "mean_absolute_difference_as_percent_of_the_mean_size": 406.7, "mean_absolute_difference_in_changes_between_members_as_percent_of_their_mean_size": 20.0}, "RPBE against r²SCAN+rVV10": {"on_each_member's_sign": {"agree": 1, "disagree": 1}, "on_each_pair's_order": {"agree": 1, "disagree": 0}, "mean_difference": 0.16, "mean_absolute_difference_as_percent_of_the_mean_size": 213.3, "mean_absolute_difference_in_changes_between_members_as_percent_of_their_mean_size": 0.0}}}, {"quantity": "the adsorption energy, in eV", "methods_and_checks": ["Plane-wave PAW DFT on slabs in the DFT code, with no zero-point terms. A learned potential proposed the structures, r²SCAN+rVV10 converged them, and any other method is a single point on those. This sort of step hasn't been checked against measurements. Where 17 of our saddles' energies from the gas were set against experiments, mostly for small molecules on silicon and metals, r²SCAN+rVV10 was off by 0.38 eV on average (70% of their mean size), and too low in 16. On the same structures the error was 0.30 eV (55%) in rev-vdW-DF2, 0.28 eV (51%) in RPBE. RPBE has no dispersion term, so can put a state that dispersion binds, as it does a large adsorbed molecule, far too high. The methods' agreement is therefore also counted without it."], "members": [{"member": "Me", "note": "Its radical was aimed by rule, with no wider search.", "r²SCAN+rVV10": -0.09, "HSE06-D3(BJ)": -0.03, "rev-vdW-DF2": -0.08, "RPBE": 0.08, "ωB97M-V": 0.06}, {"member": "OiPr", "note": "Its radical was aimed by rule, with no wider search.", "r²SCAN+rVV10": -0.09, "HSE06-D3(BJ)": 0.06, "rev-vdW-DF2": -0.11, "RPBE": 0.1, "ωB97M-V": 0.17}], "agreement": {"margin": 0.03, "all methods but RPBE": {"on_each_member's_sign": {"agree": 0, "disagree": 2}, "on_each_pair's_order": {"agree": 0, "disagree": 0, "too_close_to_tell": 1}}, "all methods": {"on_each_member's_sign": {"agree": 0, "disagree": 2}, "on_each_pair's_order": {"agree": 0, "disagree": 0, "too_close_to_tell": 1}}, "HSE06-D3(BJ) against r²SCAN+rVV10": {"on_each_member's_sign": {"agree": 0, "disagree": 1, "too_close_to_tell": 1}, "on_each_pair's_order": {"agree": 0, "disagree": 0, "too_close_to_tell": 1}, "mean_difference": 0.105, "mean_absolute_difference_as_percent_of_the_mean_size": 116.7, "mean_absolute_difference_in_changes_between_members_as_percent_of_their_mean_size": null}, "rev-vdW-DF2 against r²SCAN+rVV10": {"on_each_member's_sign": {"agree": 2, "disagree": 0}, "on_each_pair's_order": {"agree": 0, "disagree": 0, "too_close_to_tell": 1}, "mean_difference": -0.005, "mean_absolute_difference_as_percent_of_the_mean_size": 16.7, "mean_absolute_difference_in_changes_between_members_as_percent_of_their_mean_size": null}, "ωB97M-V against r²SCAN+rVV10": {"on_each_member's_sign": {"agree": 0, "disagree": 2}, "on_each_pair's_order": {"agree": 0, "disagree": 0, "too_close_to_tell": 1}, "mean_difference": 0.205, "mean_absolute_difference_as_percent_of_the_mean_size": 227.8, "mean_absolute_difference_in_changes_between_members_as_percent_of_their_mean_size": null}, "RPBE against r²SCAN+rVV10": {"on_each_member's_sign": {"agree": 0, "disagree": 2}, "on_each_pair's_order": {"agree": 0, "disagree": 0, "too_close_to_tell": 1}, "mean_difference": 0.18, "mean_absolute_difference_as_percent_of_the_mean_size": 200.0, "mean_absolute_difference_in_changes_between_members_as_percent_of_their_mean_size": null}}}, {"quantity": "the reaction energy, in eV", "methods_and_checks": ["Plane-wave PAW DFT on slabs in the DFT code, with no zero-point terms. A learned potential proposed the structures, r²SCAN+rVV10 converged them, and any other method is a single point on those. This sort of step hasn't been checked against measurements. Where 17 of our saddles' energies from the gas were set against experiments, mostly for small molecules on silicon and metals, r²SCAN+rVV10 was off by 0.38 eV on average (70% of their mean size), and too low in 16. On the same structures the error was 0.30 eV (55%) in rev-vdW-DF2, 0.28 eV (51%) in RPBE. RPBE has no dispersion term, so can put a state that dispersion binds, as it does a large adsorbed molecule, far too high. The methods' agreement is therefore also counted without it."], "members": [{"member": "Me", "note": "Its radical was aimed by rule, with no wider search.", "r²SCAN+rVV10": -0.21, "HSE06-D3(BJ)": -0.01, "rev-vdW-DF2": -0.21, "RPBE": -0.17, "ωB97M-V": -0.06}, {"member": "OiPr", "note": "Its radical was aimed by rule, with no wider search.", "r²SCAN+rVV10": -0.56, "HSE06-D3(BJ)": -0.38, "rev-vdW-DF2": -0.59, "RPBE": -0.57, "ωB97M-V": -0.36}], "agreement": {"margin": 0.03, "all methods but RPBE": {"on_each_member's_sign": {"agree": 1, "disagree": 0, "too_close_to_tell": 1}, "on_each_pair's_order": {"agree": 1, "disagree": 0}}, "all methods": {"on_each_member's_sign": {"agree": 1, "disagree": 0, "too_close_to_tell": 1}, "on_each_pair's_order": {"agree": 1, "disagree": 0}}, "HSE06-D3(BJ) against r²SCAN+rVV10": {"on_each_member's_sign": {"agree": 1, "disagree": 0, "too_close_to_tell": 1}, "on_each_pair's_order": {"agree": 1, "disagree": 0}, "mean_difference": 0.19, "mean_absolute_difference_as_percent_of_the_mean_size": 49.4, "mean_absolute_difference_in_changes_between_members_as_percent_of_their_mean_size": 5.7}, "rev-vdW-DF2 against r²SCAN+rVV10": {"on_each_member's_sign": {"agree": 2, "disagree": 0}, "on_each_pair's_order": {"agree": 1, "disagree": 0}, "mean_difference": -0.015, "mean_absolute_difference_as_percent_of_the_mean_size": 3.9, "mean_absolute_difference_in_changes_between_members_as_percent_of_their_mean_size": 8.6}, "ωB97M-V against r²SCAN+rVV10": {"on_each_member's_sign": {"agree": 2, "disagree": 0}, "on_each_pair's_order": {"agree": 1, "disagree": 0}, "mean_difference": 0.175, "mean_absolute_difference_as_percent_of_the_mean_size": 45.5, "mean_absolute_difference_in_changes_between_members_as_percent_of_their_mean_size": 14.3}, "RPBE against r²SCAN+rVV10": {"on_each_member's_sign": {"agree": 2, "disagree": 0}, "on_each_pair's_order": {"agree": 1, "disagree": 0}, "mean_difference": 0.015, "mean_absolute_difference_as_percent_of_the_mean_size": 6.5, "mean_absolute_difference_in_changes_between_members_as_percent_of_their_mean_size": 14.3}}}]}